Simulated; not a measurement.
{"film": "amorphous In–Ga–Zn oxide (In:Ga:Zn = 4:2:3)", "defect": "an oxygen vacancy", "method": "Plane-wave PAW DFT in VASP 6.6.1, with the potentials In_d, Ga_d_GW, Zn, O and H, at 450 eV, in a periodic amorphous cell of about 72 metal atoms, made self-consistent at the one k-point (¼, ¼, ¼). Each run begins with a rough one in PBEsol, which in a charged cell gives a BRMIX warning, as it starts from neutral atoms. Every run is a single point at a structure that r²SCAN relaxed in our DFT code, in a cell that a learned potential had quenched. A defect's structure is a minimum from a search about one site. It needn't be the lowest there, nor its charge the stable one. The cell has one defect for about 100 O, and a uniform background cancels any charge. Its O are matched to the perfect film's by the least movement, which also names any vacant site, and a distance from the defect is from the nearest of that site and its H. r²SCAN and LAK are meta-GGAs, and HSE06 is a screened hybrid. A shift is a core electron's binding energy, as XPS sees it, less its element's mean in the perfect cell. An initial-state shift has no hole, and is that of the depth of r²SCAN's 1s level, for the metals too. A shift with the hole comes from the cost in total energy of taking an electron from one atom's O 1s, In 3d, Ga 2p or Zn 2p shell and out of the cell, while the valence electrons relax, without spin, and the atoms and the other core electrons are held. That cost less the 1s level's depth is set against its mean over eight O, or two atoms of that metal, drawn at random from the perfect cell, and the difference is added to the initial-state shift. A defect's cell is aligned with the perfect one on the levels of the half of the atoms that lie furthest from the defect. The atoms described are any hydroxyl's O, the nearest metal to any H on metal and, where electrons are trapped, the nearby metal or pair of metals whose spheres gain most s electrons in r²SCAN. Beside an H, those must also match the metals that hold the electrons in our DFT code. If that leaves no O or no metal, the most changed one is added, which is that within 4 Å whose 1s level the defect moves most, up or down. In, Ga and Zn count as bonded to O within 2.65, 2.35 and 2.5 Å, and to H within 2.45, 2.2 and 2.25, and H to O within 1.3.", "film's_making": "The film is modelled by 6 cubic, periodic and stoichiometric cells of 168 atoms, with no surface and no hydrogen of their own. A learned potential cooled each from a melt, at 10 K/ps from 1,900 to 700 K, at no pressure. 2 more of this film's cells were dropped for beginning to crystallise. r²SCAN relaxed the cells to zero pressure, though a cube keeps a shear stress of about 1 GPa, and aged them: it put a vacancy (neutral, and +2) or a proton at each O, or a hydride beside each metal atom, relaxed, undid that and relaxed again, and kept any form that was over 0.04 eV lower with no O–O or metal–metal bond. A wider search can still find lower ones. A sputtered or ALD film isn't made so, and its structure may differ.", "known_errors": "An initial-state shift can have the wrong sign beside a defect: in our first 450 or so defects, r²SCAN's hole added 0.4 to 1.0 eV at a hydroxyl, and took 0.3 to 1.0 eV from a metal with trapped electrons, 0.2 ± 0.1 from a hydride's metal and 0.1 ± 0.2 from an O beside a vacancy. Beside a charged defect that was alone, with no free carriers, the shifts would be roughly 0.2 eV higher for each positive charge and lower for each negative one, which can be 100% of them, and that isn't added. The few drawn atoms leave the zero of the shifts with a hole unsure by about 0.04 eV, or 8% of a shift of 0.5 eV. In five defects' cells, a cutoff of 600 eV or four k-points moved r²SCAN's shifts by at most 0.01 eV, or 2% of their mean size. Between gases, such shifts were within about 5% of those of PySCF with all electrons, though each metal had only two or three gases. No larger cell was tried, and no second code has repeated a film.", "lab_check": "Against hydroxyls' measured O 1s shifts in eight crystalline hydroxides and oxyhydroxides, r²SCAN's were 14% (0.16 eV) off on average, mostly too small, which passes our bar of 25%. LAK's and HSE06's were 12% off. In amorphous InGaZnO₄, ZnGa₂O₄ and ZnAl₂O₄, seven separations of O 1s from a metal's line, less the same in that metal's own oxide, were 92% (0.23 eV) off in r²SCAN, which misses that bar, though the sources themselves scatter by 0.1 to 0.3 eV. The shifts of metal–metal bonds in GaSe and InSe had the right sign and were 33% too small, but are too few for a test. No shift at a vacancy or a hydride was checked.", "series": "XPS shifts: oxygen vacancies in amorphous In–Ga–Zn oxide (In:Ga:Zn = 4:2:3)", "cell": {"name": "cell 5, site 72", "atoms_with_no_defect": "In32 Ga16 Zn24 O96", "side_Å": 12.91, "film's_density_g/cm³": 6.04}, "charge": "+2", "metals_about_the_vacant_site_in_the_perfect_film": "In4", "atoms_within_4_Å_of_the_defect_or_described_below,_by_their_numbers_in_this_cell,_xyz_in_Å": "the vacant site: 0.00 0.00 0.00; In 12: 0.48 -2.17 0.39; In 11: -2.43 -0.03 0.35; O 120: 0.96 -1.00 2.07; O 127: -1.84 1.22 -1.20; In 26: 2.33 0.29 1.05; O 116: 0.11 -1.98 -1.67; O 72: -1.58 -1.91 0.78; O 115: -1.58 0.84 2.15; O 90: 1.33 2.01 1.65; O 128: 2.54 -1.44 -0.26; O 80: 0.82 1.57 -2.49; Zn 61: -0.31 2.97 1.20; In 4: -0.96 0.88 -3.12; In 18: -0.53 -0.51 3.40; Zn 54: 2.04 -2.02 -2.16; O 82: 3.33 1.58 -0.26; Ga 46: -2.26 3.03 -1.07; Ga 36: -1.25 -2.65 -2.69", "atoms": [{"line": "O 1s of atom 72", "is": "the most changed O within 4 Å", "neighbours_(and_how_many_O_each_metal_has)": "In at 2.11 Å (5 O), In at 2.11 Å (5 O), In at 2.12 Å (5 O)", "from_the_defect_Å": 2.59, "in_the_perfect_film": "In at 2.07 Å (5 O), In at 2.10 Å (6 O), In at 2.17 Å (6 O)", "moved_from_there_Å": 0.22, "initial-state_shift_in_r²SCAN_eV": -0.03, "of_which_the_change_from_the_perfect_film_eV": 0.37, "shift_with_the_hole_eV": {"r²SCAN": -0.22, "LAK": -0.21, "HSE06": -0.19}}, {"line": "In 3d of atom 12", "is": "the most changed metal within 4 Å", "neighbours": "O at 2.06, 2.10, 2.11, 2.11 and 2.28 Å; nearest metal Zn at 2.99 Å", "from_the_defect_Å": 2.26, "in_the_perfect_film": "O at 2.10, 2.10, 2.17, 2.21, 2.21 and 2.32 Å; nearest metal In at 2.93 Å", "moved_from_there_Å": 0.11, "initial-state_shift_in_r²SCAN_eV": -0.09, "of_which_the_change_from_the_perfect_film_eV": 0.33, "shift_with_the_hole_eV": {"r²SCAN": -0.07, "LAK": -0.1, "HSE06": -0.07}}], "other_atoms_within_4_Å": {"columns": "the atom (and its neighbours), its distance from the defect in Å, its initial-state shift in r²SCAN, and the change in that from the perfect film, in eV", "rows": ["In 11 (5 O, was 6 O) 2.45 0.20 0.10", "O 120 (In3) 2.49 -0.14 0.34", "O 127 (In2Ga, was In2GaZn) 2.51 0.11 -0.11", "In 26 (5 O, was 6 O) 2.58 -0.35 0.29", "O 116 (InGaZn, was In2GaZn) 2.59 -0.07 -0.36", "O 115 (In2Ga) 2.80 0.32 0.20", "O 90 (In3Zn) 2.92 -0.02 0.18", "O 128 (In3Zn) 2.93 -0.10 0.26", "O 80 (In2Zn) 3.05 -0.50 0.12", "Zn 61 (4 O) 3.22 -0.03 -0.01", "In 4 (5 O) 3.38 0.31 0.17", "In 18 (5 O) 3.48 0.41 0.23", "Zn 54 (4 O) 3.59 -0.05 -0.02", "O 82 (In2Zn) 3.70 -0.92 0.28", "Ga 46 (4 O) 3.92 -0.24 0.04", "Ga 36 (4 O) 3.97 -0.06 -0.18"]}, "initial-state_shifts_in_r²SCAN_of_the_cell's_95_O": {"mean_change_from_the_perfect_film_of_the_9_within_4_Å_eV": 0.14, "greatest_eV": {"here": 1.42, "at_the_same_sites_in_the_perfect_film": 1.41}, "number_over_+0.8_eV": {"here": 4, "at_the_same_sites_in_the_perfect_film": 3}}, "rough_addition_to_the_shifts_beside_the_defect_if_it_were_alone,_with_no_background_or_free_carriers,_as_a_point_charge_in_the_film's_calculated_static_permittivity_eV": 0.4, "mean_seconds_for_one_hole_on_16_vCPUs,_with_the_last_two_starting_from_r²SCAN's_orbitals": {"the start in PBEsol": 328, "r²SCAN": 532, "LAK": 620, "HSE06": 3860}, "run_times": ["r²SCAN ground state, with core levels and field gradients, in VASP, 2 runs (167 to 168 atoms): 657 to 866 s each on 16 vCPUs (AMD EPYC).", "single points with a core hole in r²SCAN, then LAK, then HSE06, in VASP, 2 runs (167 atoms): 4,197 to 6,484 s each on 16 vCPUs (AMD EPYC, Intel Xeon).", "LAK ground state, with core levels and field gradients, in VASP (167 atoms): 850 s on 16 vCPUs (AMD EPYC).", "HSE06 ground state, with core levels and field gradients, in VASP (167 atoms): 3,891 s on 16 vCPUs (AMD EPYC)."]}